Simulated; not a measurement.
{"formula": "La3Ni2O6", "space_group": "I4/mmm", "property": "magnetic ground state among collinear orders", "method": {"name": "r²SCAN", "program": "dft", "known_error": "On oxides and halides that come out as metals without a U in our tests, it told rightly whether a magnet has a net moment or is an antiferromagnet in 25 of 44, and gave moments to 32 of 38 that have no magnetic order."}, "notes": ["The moments are spins alone, and a site's is that within a sphere whose radius is about 0.4 of its atom's shortest bond.", "Without a U, r²SCAN can turn an insulating oxide or halide with moments into a metal.", "r²SCAN can give a metal moments that are too large, or that the real one lacks, and can choose the wrong order."], "caution": "Some of these results are doubtful; see the notes after them.", "structure": {"cell": {"a": 3.942, "c": 19.515}, "sites": [["La", "2a", 0, 0, 0], ["La", "4e", 0, 0, 0.1838], ["Ni", "4e", 0, 0, 0.4177], ["O", "4d", 0, 0.5, 0.25], ["O", "8g", 0, 0.5, 0.0836]], "relaxed_in": "r²SCAN", "starting_structure": "a measured one from the Crystallography Open Database"}, "values": {"magnetic_order": "antiferromagnetic", "kind_of_order_is_decided_in_this_method": false, "net_moment_μB_per_formula_unit": 0.0, "site_moments_μB": {"Ni": [0.57, -0.57]}, "list_of_orders": [{"order": "the ground state's order (spins opposed in all of the Ni–Ni pairs at 3.21 Å, none at 3.94 Å and none at 7.11 Å)", "energy_meV_per_magnetic_atom": -1.1}, {"order": "spins opposed in none of the Ni–Ni pairs at 3.21 Å, none at 3.94 Å and all at 7.11 Å", "energy_meV_per_magnetic_atom": -0.2}, {"order": "parallel spins", "energy_meV_per_magnetic_atom": 0}, {"order": "spins opposed in all of the Ni–Ni pairs at 3.21 Å, none at 3.94 Å and all at 7.11 Å", "energy_meV_per_magnetic_atom": 1.1}, {"order": "spins opposed in all of the Ni–Ni pairs at 3.21 Å, all at 3.94 Å and half at 7.11 Å (0.3 μB on Ni)", "energy_meV_per_magnetic_atom": 117}]}, "measured": ["Measurements find no magnetic order, down to 5 K, by nuclear magnetic resonance (quoted by Bernal et al., arXiv:1903.11706, 2019)."], "ground_state": {"method": "r²SCAN", "program": "dft", "energy_above_hull_meV_per_atom": 53}, "notes_on_the_results": {"notes": ["By their coarse meshes of k-points, the list's energies can be several meV off.", "In r²SCAN+U the crystal comes out ferromagnetic instead.", "Started from a learned potential's guess instead, DFT relaxes the crystal into another form, with space group I4/mmm and 13.98 Å³ per atom, which is 6 meV per atom lower, and which the energy above the hull doesn't count. That form is antiferromagnetic, with moments of up to 1.28 μB within atomic spheres.", "The magnetic order is undecided, since the lowest states are too close to rank with confidence. One of them has a net moment of 1.1 μB per formula unit, and the values are for another. Spins are opposed in all of the Ni–Ni pairs at 3.21 Å and in none at 3.94 Å. The spins form (001) layers 3.2 to 6.5 Å apart, two up and two down. The pairs that O bridges at over 140° are Ni–O–Ni at 3.94 Å (179°), all parallel.", "This is the lowest state found from nine collinear starts. The list's distances and energies, per Ni, are from rougher runs with fewer k-points, on the structure relaxed from parallel spins. With the full k-points, and relaxed only where that promised a gain, this state lies 1.2 meV per Ni below parallel spins. Relaxing this order promised next to no gain, so its structure is the one to which the parallel start relaxed. The list leaves out further states, from +48 up."]}}